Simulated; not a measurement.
{"formula": "SrCa2La", "space_group": "R-3m", "property": "relaxed structure and formation energy", "method": {"name": "r²SCAN", "program": "dft", "known_error": "On alloys and other crystals with few anions or none in our tests, it missed measured formation enthalpies by 0.05 eV per atom and volumes by 1.5% on average. Its competing phases and elements may have used any of our builds. Put on one zero, their energies agreed within 0.13 meV per atom in nine of ten, but about one magnetic run in fifty ended in another state."}, "notes": ["A learned potential took the relaxation's first steps, and DFT finished it. No distortion of lower symmetry was looked for, except any that an order of spins or orbitals brings, so the crystal may be unstable against one.", "The hull is built from a list of measured and predicted phases of these elements, in the same method. Most of those were relaxed by a learned potential and then loosely by DFT, which in a few left the potential's cell as it was.", "The states at the Fermi level are averaged over about 0.1 eV.", "Our list of phases has no other structure of this formula, so none was compared.", "r²SCAN can give a metal moments that are too large, or that the real one lacks, and can choose the wrong order."], "values": {"formation_energy_eV_per_atom": 0.061, "energy_above_hull_meV_per_atom": 65, "cohesive_energy_eV_per_atom": 2.41, "band_gap_eV": 0.0, "states_at_fermi_level_per_eV_per_atom": 1.11, "unenhanced_sommerfeld_coefficient_mJ_per_K2_per_mol_of_atoms": 2.61, "density_g_per_cm3": 2.83, "volume_Å3_per_atom": 44.91, "magnetic_order": "antiferromagnetic", "kind_of_order_is_decided_in_this_method": true, "net_moment_μB_per_formula_unit": 0.0, "dimensions_of_bonding": 3, "is_polar": false, "nearest_neighbours_Å": {"Ca–La": 3.93, "Sr–Sr": 3.95}, "neighbours": {"Sr": "6 Sr at 3.95 Å and 6 Ca at 4.13 Å [cuboctahedron]", "Ca": "3 La at 3.93 Å, 6 Ca at 3.95 Å and 3 Sr at 4.13 Å [cuboctahedron]", "La": "6 Ca at 3.93 Å and 6 La at 3.95 Å [cuboctahedron]"}, "energy_above_that_mixture_meV_per_atom": 65}, "structure": {"cell": {"a": 3.954, "c": 39.797}, "sites": [["Sr", "3a", 0, 0, 0], ["Ca", "6c", 0, 0, 0.247], ["La", "3b", 0, 0, 0.5]], "relaxed_in": "r²SCAN", "before_relaxation": {"source": "a calculated one from the Alexandria database", "space_group": "R-3m", "cell": {"a": 3.902, "c": 39.195}, "sites": [["Sr", "3a", 0, 0, 0], ["Ca", "6c", 0, 0, 0.2464], ["La", "3b", 0, 0, 0.5]]}}, "notes_on_the_results": {"notes": ["The formation energy is relative to fcc Sr (ferromagnetic in r²SCAN, unlike the real metal; the moments lower that metal by about 8 meV per Sr atom), fcc Ca and double hcp La."]}, "run_times": {"relaxation_and_ground_state": ["The learned potential PET-MAD, first guess at the structure, which DFT may not use (4 atoms): 10 s on 4 vCPUs (Intel Xeon).", "r²SCAN single point, 6 runs: from 6 s (4 atoms, 196 k-points, light settings) to 47 s (8 atoms, 98 k-points, spin-polarised, light settings) on 4 vCPUs (AMD EPYC), summing to 1.9 min.", "r²SCAN single point (8 atoms, 100 k-points, spin-polarised, light settings): 27 s on 16 vCPUs (Intel Xeon).", "r²SCAN relaxation, 4 runs (spin-polarised): from 14 s (8 atoms, 121 k-points, 6 steps) to 33 s (4 atoms, 1,568 k-points, 4 steps) on 16 vCPUs (AMD EPYC), summing to 95 s.", "r²SCAN single point with band energies (8 atoms, 361 k-points, bands at 72 k-points, spin-polarised): 36 s on 16 vCPUs (AMD EPYC).", "Together these used 50 vCPU-minutes."]}}